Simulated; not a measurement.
{"formula": "CaSbF5", "space_group": "Cc", "property": "Pockels effect", "method": {"name": "r²SCAN perturbation theory for χ⁽²⁾, the Raman tensors, the Born charges and the vibrations at Γ, in a clamped cell at 0 K and at low optical frequency", "program": "The DFT code, with our own scripts for combining those by Veithen, Gonze and Ghosez's formula", "known_error": "In our tests on ten bulk crystals with gaps over 1.5 eV in r²SCAN, a main entry was typically 16% from the measured one and 0.6 to 1.3 times it, but three or four times off against films of AlN and GaN, and other entries were rougher."}, "notes": ["r is in Voigt's notation, with x along a, y along b and z normal to both. Symmetry gives the entries that aren't listed, and all change sign in the inverted crystal.", "Each largest value is over all polarisations of the light and directions of the field. The field's sense, which isn't given, is the one that makes r positive, and its parts' signs follow that.", "A field E changes the refractive index n by −n³rE/2.", "The electrons' and the ions' parts are given for the six largest entries only.", "The values leave out spin–orbit coupling.", "The remaining notes are on the crystal's structure and ground state.", "The gap of a halide in r²SCAN is typically 25 to 35% too narrow, by our tests."], "values": {"largest_r_pm_per_V": 3.75, "largest_n3r_pm_per_V": 13.2, "largest_n3r_over_the_permittivity_along_the_field_pm_per_V": 1.69, "of_the_largest_r": {"light_polarised": "at θ = 47° from z and φ = 118° from x", "field": "at θ = 58° from z and φ = 91° from x", "electrons_part_pm_per_V": 0.5, "ions_part_pm_per_V": 3.24, "clamped_permittivity_along_the_field": 8.64, "vibrations_that_give_most": [{"frequency_cm-1": 214, "part_pm_per_V": 1.63, "kinetic_energy": "76% on F and 19% on Sb"}]}, "of_the_largest_n3r_over_the_permittivity": {"light_polarised": "at θ = 43° from z and φ = 117° from x", "field": "at θ = 38° from z and φ = 119° from x", "refractive_index": 1.522, "r_pm_per_V": 3.31, "electrons_part_pm_per_V": 0.55, "ions_part_pm_per_V": 2.76, "clamped_permittivity_along_the_field": 6.9, "vibrations_that_give_most": [{"frequency_cm-1": 214, "part_pm_per_V": 1.0, "kinetic_energy": "76% on F and 19% on Sb"}, {"frequency_cm-1": 508, "part_pm_per_V": 0.51, "kinetic_energy": "92% on F"}]}, "r_pm_per_V": {"r42": 2.89, "r33": 2.1, "r62": -1.45, "r53": -1.31, "r23": 0.91, "r11": -0.43, "r21": -0.37, "r51": -0.36, "r31": -0.05, "r13": -0.04}, "electrons_parts_pm_per_V": {"r42": 0.34, "r33": 0.38, "r62": -0.01, "r53": -0.37, "r23": 0.33, "r11": 0.5}, "ions_parts_pm_per_V": {"r42": 2.55, "r33": 1.72, "r62": -1.44, "r53": -0.95, "r23": 0.58, "r11": -0.93}, "refractive_indices_for_light_polarised": {"at θ = 53° from z and φ = 180° from x": 1.494, "along b": 1.544, "at θ = 37° from z and φ = 0° from x": 1.554}}, "structure": {"cell": {"a": 8.474, "b": 6.853, "c": 8.443, "beta": 108.54}, "sites": [["Ca", "4a", 0, 0.004, 0], ["Sb", "4a", 0.013, 0.4553, 0.7748], ["F", "4a", 0.0238, 0.1218, 0.7555], ["F", "4a", 0.2315, 0.4982, 0.9798], ["F", "4a", 0.2614, 0.0775, 0.1513], ["F", "4a", 0.4438, 0.1604, 0.4586], ["F", "4a", 0.4496, 0.2149, 0.8578]], "relaxed_in": "r²SCAN", "starting_structure": "a calculated one from the Materials Project"}, "ground_state": {"method": "r²SCAN", "program": "dft", "energy_above_hull_meV_per_atom": 61, "magnetic_order": "none"}, "notes_on_the_results": {"notes": ["The electrons' response keeps r²SCAN's own gap, which is about 5.3 eV on its k-mesh, though a mesh can miss the band edges. The cell is clamped, as above its acoustic resonances, so the part that a piezoelectric strain adds is left out.", "The product n³r is largest for about the same light and field as r.", "The remaining notes are on the crystal's structure and ground state.", "The crystal's relaxation began in space group P1 with 14 atoms in the primitive cell, and ended within 0.03 Å of the higher symmetry of space group Cc.", "Another structure of this formula, one from the Materials Project in space group Cmcm, lies 51 meV per atom below the crystal."]}, "run_times": {"this_property": ["r²SCAN DFPT Raman tensors and χ⁽²⁾ with their ground state (14 atoms, 18 k-points, 144-point k-mesh for the field's response in a reduced basis): 19 min on 16 vCPUs (AMD EPYC).", "r²SCAN DFPT Γ-point phonons, permittivity and Born charges with their ground state (14 atoms, 48 k-points): 13 min on 16 vCPUs (AMD EPYC).", "Together these used 8.5 vCPU-hours."]}}